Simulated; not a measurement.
{"formula": "SrYAgTe3", "space_group": "P2_1/m", "property": "Bader charges", "method": {"name": "r²SCAN+rVV10, with Bader's analysis of the density", "program": "our DFT code", "known_error": "In our tests on over 100 crystals, our DFT code's and VASP's mean charges of an element differed by 0.01 e in the median, and by about 0.3 e at most, in perchlorates, where our DFT code's match a calculation with all the electrons."}, "notes": ["Sites are numbered by element in the order of the structure's list, and are given only where an element's atoms differ by 0.05 e or more.", "A Bader charge is not an oxidation state: in a salt it's usually smaller, and in an alloy it also counts how the atoms share the space.", "Our own script averages the atoms' charges, and gives any maximum of the density on a bond between two like atoms of a non-metal or metalloid to those atoms.", "The values leave out spin–orbit coupling.", "The remaining notes are on the crystal's structure and ground state.", "r²SCAN+rVV10 puts Cu's and Ag's filled d levels too high, so such a compound's gap is typically 0.6 to 1.1 eV too narrow, and can close.", "With spin–orbit coupling a gap in r²SCAN+rVV10 is usually too narrow, so it needn't be nearer the real one than the gap without."], "structure": {"cell": {"a": 8.886, "b": 4.399, "c": 9.932, "beta": 104.15}, "sites": [["Ag", "2e", 0.0811, 0.25, 0.082], ["Sr", "2e", 0.1962, 0.25, 0.7511], ["Y", "2e", 0.6774, 0.25, 0.6661], ["Te", "2e", 0.0928, 0.25, 0.3694], ["Te", "2e", 0.5669, 0.25, 0.3434], ["Te", "2e", 0.7408, 0.25, 0.9816]], "relaxed_in": "r²SCAN+rVV10", "starting_structure": "a calculated one from the Alexandria database"}, "values": {"mean_charges_e": {"Ag": 0.02, "Sr": 1.5, "Y": 1.86, "Te": -1.13}, "charges_of_unlike_sites_e": {"Te1": -1.18, "Te2": -1.33, "Te3": -0.87}, "mean_basin_volumes_Å3": {"Ag": 21.2, "Sr": 20.6, "Y": 16.2, "Te": 43.4}}, "ground_state": {"method": "r²SCAN+rVV10", "program": "our DFT code", "energy_above_hull_meV_per_atom": 0, "magnetic_order": "none"}, "run_times": {"this_property": ["Our DFT code, r²SCAN+rVV10 single point with Bader charges (12 atoms, 100 k-points): 20 s on 16 vCPUs (AMD EPYC)."]}}